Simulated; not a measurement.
{"formula": "Li2PtH6", "space_group": "Fm-3m", "property": "point defect", "of": {"defect": "interstitial H"}, "method": {"name": "r²SCAN supercell at one k-point, searched from several starting structures in PBEsol, corrected for its size, and set against HSE06's band edges", "program": "VASP 6.6.1, with our DFT code for the band edges and the permittivity, and pydefect 0.10.1 for the correction"}, "notes": ["Charges from +1 to −1 were calculated, in a supercell of 72 atoms whose images lie 9.5 Å apart. There, at one mean-value k-point, away from Γ, VASP relaxed eleven defect structures with PBEsol, and then, with r²SCAN, the best at each charge that the defect held. A relaxation stops, often at its first step in the second functional, once it is predicted to gain under 4 meV more in the first or 8 meV in the second, and that gain is counted. One that runs out of steps may have up to 50 meV left. The size correction (after Kumagai and Oba) uses a static permittivity of 12.3.", "Only its likeliest places were calculated, so a lower one may have been missed. Only the nearest neighbours are listed, so longer bonds may be left out. In such a compound of Pt, HSE06's gap may be too wide as well as too narrow, and the levels' depths err with it. The edges' error also passes into the formation energies of charged states, and of those with a shallow or localised carrier.", "The remaining notes are on the crystal's structure and ground state.", "The gap in r²SCAN is typically 20 to 30% too narrow, by our tests."], "caution": "Some of these results are doubtful; see the notes after them.", "structure": {"cell": {"a": 6.692}, "sites": [["Li", "8c", 0.25, 0.25, 0.25], ["Pt", "4a", 0, 0, 0], ["H", "24e", 0.2436, 0, 0]], "relaxed_in": "r²SCAN", "starting_structure": "a calculated one from the Materials Project"}, "values": {"host_band_gap_eV": 3.9, "stable_charges": [1, 0, -1], "transition_levels": [{"charges": "+1/0", "above_valence_band_eV": 2.58, "below_conduction_band_eV": 1.32, "kind": "electron localised at the defect"}, {"charges": "0/-1", "above_valence_band_eV": null, "below_conduction_band_eV": null}], "formation_energy_with_fermi_level_at_valence_band_top_eV": {"+1": -1.22, "0": 1.36, "-1": 5.03}, "formation_energy_with_fermi_level_in_mid_gap_eV": 0.73, "growth_for_these_energies": {"chemical_potentials_from_elements_at_0_K_eV": {"H": -0.2}, "in_equilibrium_with": ["solid Li₂PtH₄ from our own calculations"]}, "unpaired_electrons": {"+1": 0, "0": 1, "-1": 0}}, "ground_state": {"method": "r²SCAN", "program": "our DFT code", "energy_above_hull_meV_per_atom": 0, "magnetic_order": "none"}, "notes_on_the_results": {"notes": ["Aligned by the mean electrostatic potential, HSE06's valence-band top lies 0.37 eV below r²SCAN's, and its conduction-band bottom 0.23 eV above r²SCAN's, whose gap is 3.30 eV with the supercell's settings. These values leave out spin–orbit coupling, which narrows the ground state's gap by 0.06 eV. Unless it is said below, a deep level stays put while those edges move, so its depth changes by that edge's shift.", "At the level (+1/0) the electron is localised on a single Pt (one with 7 H neighbours). Its energy is taken from the orbital that it fills, in the distorted cell with that orbital empty, since r²SCAN would spread it out, and moves with the conduction-band bottom from r²SCAN to HSE06. The level (0/−1) isn't settled, since if the localised electron comes out too deep, it comes out too near the conduction band. The crossing (+1/−1) doesn't depend on that, and lies 3.12 eV above the valence-band top.", "At a charge of −1, it has 2 H at 1.20 Å. At a charge of +1, it has 1 H at 0.97 Å. At a charge of 0 the defect has the localised electron. 48% of its orbital is on one Pt, with 25% in all on two H nearby. The Pt's 7 bonds to H, of 1.58 to 1.72 Å, lengthen by between 0.01 and 1.03 Å. The Pt moves 0.29 Å relative to those neighbours. Another bond of 0.97 Å, between two H, shortens by 0.16 Å.", "By these energies the crystal can't form from H₂ at 1000 K and 1 bar (−0.71 eV for H), so the growth that needs the least of that gas is taken, whether or not it is the best. From H₂ gas at 1000 K and 1 bar, whatever else that would form, H⁺ costs −0.70 eV with the Fermi level at the valence-band top.", "These further numbers aren't settled. The distortion that traps the electron costs 1.66 eV, so that its light would peak at 0.92 eV.", "These numbers aren't settled, and are only for information. Counted from the valence-band top, the runs put the level (0/−1) at 3.67 eV.", "With the Fermi level less than 1.22 eV above the valence-band top its energy is below zero, so it would form until it had pushed the Fermi level back."], "on_the_method": {"known_error": "This sort of defect wasn't checked systematically, but donors' levels deeper than 0.1 eV were 0.4 eV from measured ones on average, and anion vacancies' 0.6 eV; formation energies were 0.5 eV off for Schottky and Frenkel pairs, nearly all in halides, and a like calculation of neutral oxygen vacancies was 0.8 eV off."}}, "run_times": {"this_property": ["Our DFT code, HSE06 single point with band energies (9 atoms, 4×4×4 k-mesh, bands at 2 k-points): 4 s on 16 vCPUs (Intel Xeon).", "Our DFT code, r²SCAN single point with band energies (9 atoms, 6×6×6 k-mesh, bands at 4 k-points): 3 s on 4 vCPUs (AMD EPYC).", "Our DFT code, r²SCAN DFPT Γ-point phonons, permittivity and Born charges with their ground state (9 atoms, 5×5×5 k-mesh, 6×6×6 k-mesh for the field's response in a reduced basis, 10×10×10 k-mesh for the sum of the electric susceptibility): 71 s on 4 vCPUs (Intel Xeon).", "pydefect, finite-size charge corrections, 14 runs: 2 to 3 s each on 4 vCPUs (AMD EPYC), summing to 30 s.", "Its runs, timed or not, include those on the perfect crystal, and any on an element, but not those behind its hull of competing phases."]}}